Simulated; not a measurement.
{"formula": "Sc5Ga2Bi", "space_group": "I4/mcm", "property": "relaxed structure and formation energy", "method": {"name": "r²SCAN", "program": "our DFT code", "known_error": "On alloys and other crystals with few anions or none in our tests, it missed measured formation enthalpies by 0.05 eV per atom and volumes by 1.5% on average. Its competing phases and elements may have used any of our builds. Put on one zero, their energies agreed within 0.13 meV per atom in nine of ten, but about one magnetic run in fifty ended in another state."}, "notes": ["A learned potential took the relaxation's first steps, and DFT finished it. No distortion of lower symmetry was looked for, except any that an order of spins or orbitals brings, so the crystal may be unstable against one.", "The values with spin–orbit coupling rest on a further run, with no atom moved and the spins started along c. All the others leave it out. In our tests on six compounds, our DFT code and VASP differed by 0.01 eV per atom on average in the coupling's effect on the formation energy.", "The hull is built from a list of measured and predicted phases of these elements, in the same method. Most of those were relaxed by a learned potential and then loosely by DFT, which in a few left the potential's cell as it was.", "In our tests the cohesive energies of 22 transition metals missed by 0.4 eV per atom on average, and a compound carries its elements' errors in proportion.", "Without spin–orbit coupling, which lowers free atoms of Tl, Pb, Bi and Po, the cohesive energy is too high.", "The states at the Fermi level are averaged over about 0.1 eV.", "A label such as Sc1 counts that element's sites, in the structure's order.", "The formation energy is relative to hcp Sc (ferromagnetic in r²SCAN, unlike the real metal; the moments lower that metal by about 40 meV per Sc atom), α-Ga and rhombohedral Bi.", "Our list of phases has no other structure of this formula, so none was compared."], "caution": "Some of these results are doubtful; see the notes after them.", "structure": {"cell": {"a": 7.384, "c": 12.904}, "sites": [["Sc", "4c", 0, 0, 0], ["Sc", "16l", 0.1589, 0.6589, 0.1425], ["Ga", "8h", 0.3662, 0.8662, 0], ["Bi", "4a", 0, 0, 0.25]], "relaxed_in": "r²SCAN", "before_relaxation": {"source": "a calculated one from the Alexandria database", "space_group": "I4/mcm", "cell": {"a": 7.526, "c": 12.531}, "sites": [["Sc", "4c", 0, 0, 0], ["Sc", "16l", 0.153, 0.653, 0.1422], ["Ga", "8h", 0.3549, 0.8549, 0], ["Bi", "4a", 0, 0, 0.25]]}}, "values": {"formation_energy_eV_per_atom": -0.647, "energy_above_hull_meV_per_atom": 2, "cohesive_energy_eV_per_atom": 4.16, "band_gap_eV": 0.0, "states_at_fermi_level_per_eV_per_atom": 0.85, "unenhanced_sommerfeld_coefficient_mJ_per_K2_per_mol_of_atoms": 1.99, "density_g_per_cm3": 5.41, "volume_Å3_per_atom": 21.99, "magnetic_order": "ferromagnetic", "kind_of_order_is_decided_in_this_method": true, "net_moment_μB_per_formula_unit": 2.01, "formation_energy_with_spin_orbit_eV_per_atom": -0.635, "band_gap_with_spin_orbit_eV": 0.0, "states_at_fermi_level_with_spin_orbit_per_eV_per_atom": 0.85, "dimensions_of_bonding": 3, "is_polar": false, "nearest_neighbours_Å": {"Ga–Ga": 2.79, "Sc–Ga": 2.84, "Sc–Bi": 3.11}, "neighbours": {"Sc1": "4 Ga at 2.88 Å, 2 Bi at 3.23 Å and 8 Sc at 3.33 Å", "Sc2": "3 Ga at 2.84 Å, 2 Bi at 3.11 Å and 7 Sc at 3.32 to 3.68 Å", "Ga": "1 Ga at 2.79 Å and 8 Sc (6 at 2.84 and 2 at 2.88 Å)", "Bi": "10 Sc (8 at 3.11 and 2 at 3.23 Å)"}, "lowest_mixture_of_other_formulas": [{"formula": "Sc3Ga2", "space_group": "I4/mcm", "share_of_atoms": 0.625, "formation_energy_eV_per_atom": -0.643, "structure_is_from": "the Materials Project"}, {"formula": "Sc2Bi", "space_group": "P4/nmm", "share_of_atoms": 0.375, "formation_energy_eV_per_atom": -0.66, "structure_is_by_analogy": true}], "energy_above_that_mixture_meV_per_atom": 2}, "notes_on_the_results": {"notes": ["The relaxed crystal is itself among the listed phases, one from Alexandria.", "DFT often gives a metal weak moments that the real one lacks, so this one's may not be real."]}, "run_times": {"relaxation_and_ground_state": ["The learned potential PET-MAD, first guess at the structure, which DFT may not use (16 atoms): 9 s on 4 vCPUs (AMD EPYC).", "Our DFT code, r²SCAN single point, 5 runs (16 atoms): from 13 s (5×5×5 k-mesh, light settings) to 36 s (128 k-points, spin-polarised, light settings) on 4 vCPUs (AMD EPYC), summing to 2.1 min.", "Our DFT code, r²SCAN single point, 11 runs (spin-polarised): from 20 s to 51 s (both of those: 32 atoms, 64 k-points, light settings) on 16 vCPUs (AMD EPYC), summing to 6.0 min.", "Our DFT code, r²SCAN relaxation, 2 runs (spin-polarised): 16 s (16 atoms, 5×5×5 k-mesh, 4 steps) and 1.7 min (32 atoms, 75 k-points, 7 steps) on 16 vCPUs (AMD EPYC).", "Our DFT code, r²SCAN single point, 4 runs (16 atoms, 5×5×5 k-mesh, spin-polarised, light settings): 51 s to 2.3 min each on 16 vCPUs (AMD EPYC), summing to 5.4 min.", "Our DFT code, r²SCAN single point with band energies (16 atoms, 256 k-points, bands at 70 k-points, spin-polarised): 31 s on 16 vCPUs (AMD EPYC).", "Our DFT code, r²SCAN single point with density of states (16 atoms, 75 k-points, 600-point k-mesh for the density of states, spin-polarised): 18 s on 16 vCPUs (AMD EPYC).", "Our DFT code, r²SCAN+SOC single point with density of states (16 atoms, 75 k-points, 600-point k-mesh for the density of states): 61 s on 16 vCPUs (AMD EPYC).", "Together these used 4.2 vCPU-hours."]}}